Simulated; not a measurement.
{"formula": "AgAlSiSe4", "space_group": "I-4", "property": "point defect", "of": {"defect": "V on Al's site"}, "method": {"name": "DD-RSH-CAM supercell at one k-point, with the atoms held where r²SCAN+rVV10 left them after a search in PBEsol, and corrected for its size", "program": "Our DFT code for the hybrid's energies, with VASP 6.6.1 for the search and the defect's orbitals, our DFT code for the band gap and the permittivities, and pydefect 0.10.1 for the correction", "known_error": "Only four levels of V to Ni in semiconductors were checked, which were 0.5 eV from measured ones on average and up to 1.2. Those checks against measurement, and any on this hybrid's levels in the notes, took its energies from VASP, and weren't repeated with our DFT code's, which are used here."}, "notes": ["Charges from +2 to −4 were calculated, in a supercell of 56 atoms whose images lie 11.5 Å apart. There, at one mean-value k-point, away from Γ, VASP relaxed 32 defect structures with PBEsol, and then, with r²SCAN+rVV10, the best at each charge that the defect held. A relaxation stops, often at its first step in the second functional, once it is predicted to gain under 4 meV more in the first or 8 meV in the second, and that gain is counted. One that runs out of steps may have up to 50 meV left. The size correction (after Kumagai and Oba) uses a static permittivity of 8.5 to 8.7 by axis.", "Where V has a partly filled d or f shell, its levels are less sure, since its structures and spins come from semilocal functionals, and a hybrid too can misplace such a shell.", "Only the nearest neighbours are listed, so longer bonds may be left out.", "The remaining notes are on the crystal's structure and ground state.", "r²SCAN+rVV10 puts Cu's and Ag's filled d levels too high, so such a compound's gap is typically 0.6 to 1.1 eV too narrow, and can close."], "caution": "Some of these results are doubtful; see the notes after them.", "structure": {"cell": {"a": 5.766, "c": 10.184}, "sites": [["Ag", "2a", 0, 0, 0], ["Al", "2c", 0, 0.5, 0.25], ["Si", "2b", 0, 0, 0.5], ["Se", "8g", 0.2166, 0.2304, 0.6354]], "relaxed_in": "r²SCAN+rVV10", "starting_structure": "a guess, made by putting other elements into a structure that a learned potential had relaxed, and scaling its cell"}, "values": {"host_band_gap_eV": 3.45, "stable_charges": [0, -1], "transition_levels": [{"charges": "0/-1", "above_valence_band_eV": 1.72, "below_conduction_band_eV": 1.73}]}, "ground_state": {"method": "r²SCAN+rVV10", "program": "our DFT code", "energy_above_hull_meV_per_atom": 0, "magnetic_order": "none"}, "notes_on_the_results": {"notes": ["VASP then ran DD-RSH-CAM on six of the defect's structures and on the perfect cell, with the atoms held. Those are the states that were stable in r²SCAN or might become so, with any other spin that lay lowest in PBEsol but that neither of the two could hold, and the hybrid hasn't tested any other charge. The valence-band top is the perfect cell's highest level, moved by r²SCAN's step from its k-point to the true top, and the gap of 3.5 eV is DD-RSH-CAM's by our DFT code. DD-RSH-CAM's share of exact exchange falls from 100% at short range to 16% at long range, which is the inverse of the crystal's electronic permittivity, and is half way between at 0.4 Å. Our DFT code then ran each of VASP's DD-RSH-CAM supercells again, with its own PAW files, starting from VASP's spins, and sought no other spin. The hybrid's energies and forces, the potentials for its size corrections and the perfect cell's levels are all our DFT code's. VASP's runs give only the shapes and heights of the defect's orbitals, which decide whether a state counts, and the atoms' shares of the spin.", "As the Fermi level rises through the gap, the defect's charge goes from 0 to −1. (0/−1) lies 1.72 eV above the valence-band top and 1.73 eV below the conduction-band bottom. No positive state was found to be stable in the gap (though the crossing (+1/0) lies only 0.07 eV inside the valence band).", "Counting from the valence-band top, the study from r²SCAN+rVV10's energies, in HSE06's gap of 2.9 eV, has (+1/0) at 0.54 eV; (0/−1) at 1.87 eV. That puts (+1/0) 2.40 eV and (0/−1) 1.07 eV below HSE06's conduction-band bottom.", "At a charge of 0, with two unpaired electrons and 91% of the atoms' spin on one V, it has 4 Se at 2.45 Å, where Al had 4 Se at 2.41 Å. At a charge of −1, with three unpaired electrons and 96% of the atoms' spin on one V, it has 4 Se at 2.53 Å, where Al had 4 Se at 2.41 Å, and lies 0.3 Å off the site.", "At a charge of +1, DD-RSH-CAM leaves a force of 0.8 eV/Å, net of any in the perfect cell, on an atom of a localised state that misses being stable by 0.07 eV, so that state might gain up to some tenths of an eV by relaxing."]}, "run_times": {"this_property": ["Our DFT code, r²SCAN DFPT permittivity and Born charges with their ground state (7 atoms, 5×5×5 k-mesh, further k-points of its own for the field's response): 17 s on 16 vCPUs (AMD EPYC).", "Our DFT code, RPA@r²SCAN dielectric matrix at one q-point with its ground state (7 atoms, 4 k-points, 706 empty bands, 150 eV screening cutoff): 18 s on 16 vCPUs (Intel Xeon).", "Our DFT code, DD-RSH-CAM single point (7 atoms, 4×4×4 k-mesh): 44 s on 16 vCPUs (Intel Xeon).", "Our DFT code, DD-RSH-CAM's screened stand-in single point with band energies (7 atoms, 4×4×4 k-mesh, bands at 4 k-points): 61 s on 16 vCPUs (Intel Xeon).", "Our DFT code, r²SCAN single point, 2 runs (7 atoms): 13 s (245 k-points) and 14 s (4×4×4 k-mesh) on 4 vCPUs (AMD EPYC).", "Our DFT code, r²SCAN single point with band energies, 2 runs (7 atoms, 4×4×4 k-mesh): 12 s (bands at 19 k-points) and 20 s (bands at 63 k-points) on 4 vCPUs (AMD EPYC).", "Our DFT code, HSE06 single point with band energies (7 atoms, 4×4×4 k-mesh, bands at 4 k-points): 25 s on 16 vCPUs (AMD EPYC).", "Our DFT code, r²SCAN single point with band energies (7 atoms, 5×5×5 k-mesh, bands at 4 k-points): 6 s on 4 vCPUs (AMD EPYC).", "Our DFT code, r²SCAN DFPT Γ-point phonons, permittivity and Born charges with their ground state (7 atoms, 5×5×5 k-mesh, further k-points of its own for the field's response): 29 s on 16 vCPUs (Intel Xeon).", "pydefect, finite-size charge corrections, 44 runs: 1 to 4 s each on 4 vCPUs, summing to 1.7 min.", "Our DFT code, DD-RSH-CAM single point of a supercell, 7 runs (56 atoms, 1 k-point): from 5.7 min to 34 min (both of those: spin-polarised) on 4 vCPUs (Intel Xeon), summing to 84 min.", "Its runs, timed or not, include those on the perfect crystal, and the semilocal search for the defect's structures."]}}